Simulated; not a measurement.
{"formula": "YSc12Al3", "space_group": "P4/mmm", "property": "plasma frequency and Fermi velocity", "method": {"name": "r²SCAN", "program": "The DFT code and BoltzTraP2 26.3.1", "known_error": "In our tests on 28 metals, its plasma frequencies missed the measured ones by 13% in the median and were mostly too high, most of all in the magnets Fe and FeSn, at 1.7 and 2.6 times the measured."}, "notes": ["BoltzTraP2 interpolated the bands from 162 irreducible k-points. The sums over the Fermi surface are at 300 K, without spin–orbit coupling. The plasma frequency is Drude's, unscreened. All electrons are taken to have one mean free path λ, which isn't calculated. Correlations that make electrons heavier are left out.", "These are the figures of the magnetic order that is given, and can change much with that order.", "The remaining notes are on the crystal's structure and ground state.", "r²SCAN can give a metal moments that are too large, or that the real one lacks, and can choose the wrong order."], "caution": "The crystal's structure or ground state is in some doubt; see the notes after the results.", "structure": {"cell": {"a": 4.491, "c": 18.379}, "sites": [["Y", "1a", 0, 0, 0], ["Sc", "1c", 0.5, 0.5, 0], ["Sc", "1d", 0.5, 0.5, 0.5], ["Sc", "2h", 0.5, 0.5, 0.2619], ["Sc", "4i", 0, 0.5, 0.1407], ["Sc", "4i", 0, 0.5, 0.3804], ["Al", "1b", 0, 0, 0.5], ["Al", "2g", 0, 0, 0.2595]], "relaxed_in": "r²SCAN", "starting_structure": "a calculated one from the Alexandria database"}, "values": {"plasma_frequency_eV": 1.88, "rms_fermi_velocity_1e5_m_per_s": 1.91, "resistivity_times_mean_free_path_1e-16_ohm_m2": 28.6, "lowest_plasma_frequency_eV": 1.58, "highest_plasma_frequency_eV": 2.02, "resistivity_times_mean_free_path_along_best_axis_1e-16_ohm_m2": 25.4, "resistivity_times_mean_free_path_along_worst_axis_1e-16_ohm_m2": 38.0, "spin_polarisation_of_current_percent": 24}, "ground_state": {"method": "r²SCAN", "program": "dft", "energy_above_hull_meV_per_atom": 70, "magnetic_order": "ferrimagnetic", "kind_of_order_is_decided_in_this_method": false}, "notes_on_the_results": {"notes": ["The plasma frequency is 2.02 eV in the ab plane and 1.58 along c, with a root mean square of 1.88.", "The resistivity times λ is 25.4 × 10⁻¹⁶ Ω m² in the ab plane and 38.0 along c, with a harmonic mean of 28.6.", "The mean plasma frequency is 1.48 eV for the majority spin and 1.16 eV for the minority spin, which add in squares. In these sums the two spins have 0.49 and 0.37 states per eV and atom, with root-mean-square velocities of 2.00 and 1.80 × 10⁵ m/s. With one relaxation time, the current's spin polarisation is 24%, in favour of the majority spin.", "The remaining notes are on the crystal's structure and ground state.", "The magnetic order is undecided, since the lowest states are too close to rank with confidence."]}, "run_times": {"this_property": ["r²SCAN single point with band energies, 5 runs (16 atoms, 256 k-points, spin-polarised): from 33 s (bands at 40 k-points) to 78 s (bands at 320 k-points) on 16 vCPUs (AMD EPYC), summing to 4.6 min.", "BoltzTraP2, band interpolation and Boltzmann transport, 3 runs (16 atoms, 25 bands): from 4 s (40 irreducible k-points) to 5 s (162 irreducible k-points) on 4 vCPUs (AMD EPYC), summing to 14 s.", "Together these used 74 vCPU-minutes."]}}